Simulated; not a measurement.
{"formula": "PbO2", "space_group": "P4_2/mnm", "property": "an error bar on a formation energy", "method": {"name": "BEEF-vdW's ensemble, starting from the crystal as relaxed in r²SCAN", "program": "VASP 6.6.1", "settings": {"compare": "elements"}, "run_in": "BEEF-vdW", "as_run": ["Energies in BEEF-vdW, by VASP. Each spread is one standard deviation over its ensemble of functionals, with the structures and densities held.", "The crystal was relaxed again in BEEF-vdW, and its volume grew by 7.0%."], "by_quantity": ["formation energy: BEEF-vdW, with its ensemble's spread"], "in_general": "The crystal, its elements and competing phases are relaxed in BEEF-vdW, a trained functional with an ensemble of variants (Wellendorff et al., 2012). Of our 124 nonmagnetic compounds, 65% had a measured enthalpy within one spread. BEEF-vdW's formation enthalpies were 0.18 eV per atom too shallow for insulators, 0.12 for carbides, nitrides and borides, and about right for intermetallics. The spread misses errors that all variants share, as in NiO. VASP gives the energies, their parts, forces and stresses, and ASE makes the ensemble's members from the parts. Our own scripts step the structures to their minima, take differences between phases, and work out the members' spread and shares."}, "notes": ["Energies in BEEF-vdW, by VASP. Each spread is one standard deviation over its ensemble of functionals, with the structures and densities held.", "It wasn't set against any competing phase."], "structure": {"cell": {"a": 4.985, "c": 3.405}, "sites": [["Pb", "2a", 0, 0, 0], ["O", "4f", 0.3073, 0.3073, 0]], "relaxed_in": "r²SCAN", "starting_structure": "a measured one from the Crystallography Open Database"}, "values": {"formation_energy_in_BEEF-vdW_in_eV_per_atom": -0.796, "spread_of_the_formation_energy_over_BEEF-vdW's_ensemble_in_eV_per_atom": 0.191}, "notes_on_the_results": {"notes": ["The crystal was relaxed again in BEEF-vdW, and its volume grew by 7.0%.", "Formation energy: −0.796 eV per atom, with a spread of 0.191, from fcc Pb (space group Fm-3m) and O₂ molecules."], "on_the_method": {"uncertainty_of_the_calculation": {"formation energy": "0.19 eV per atom"}}}, "run_times": {"this_calculation": ["VASP, BEEF-vdW single point, 2 runs (6 atoms): 13 s (54 k-points, light settings) and 66 s (192 k-points) on 16 vCPUs (AMD EPYC).", "The learned potential PET-OMat, finite-difference Hessian to precondition DFT's relaxation (6 atoms): 9 s on 4 vCPUs (Intel Xeon).", "VASP, BEEF-vdW relaxation (6 atoms, 175 k-points, 4 steps): 78 s on 16 vCPUs (AMD EPYC).", "VASP, BEEF-vdW single point with its error ensemble, 3 runs: from 15 s (1 atom, 15×15×15 k-mesh) to 4.4 min (2 atoms, 1 k-point, spin-polarised) on 16 vCPUs (AMD EPYC), summing to 5.5 min.", "Together these used 2.2 vCPU-hours."]}}